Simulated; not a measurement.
{"series": "A molecule breaks one of a surface atom's bonds (the proton's relay: none; the surface: β-Si₃N₄(0001) with 6.0 NH₂ and 6.0 NH per nm²; the site: 1; the bond: to *NH (a back bond); the atom's end groups: (SH); the atom's bonds to the solid: 3)", "what_changes": "the etchant", "about": "These values are gathered from the members' own records, and the series may have further members that aren't given here. A pair of members is compared in the methods that have both. The methods disagree on it if two put it in opposite orders, each by more than any stated margin, and it's otherwise too close to tell if one is within that margin. Signs are counted likewise. A percentage is null where the mean size is within the margin. Agreement between methods doesn't show that they're right.", "quantities": [{"quantity": "the barrier from the lowest earlier minimum on the surface to the saddle, in eV", "methods_and_checks": ["Plane-wave PAW DFT on slabs in VASP 6.6.1, with no zero-point terms. A learned potential proposed the structures, r²SCAN+rVV10 converged them, and any other method is a single point on those. Where 17 saddles from the same search were set against experiments, mostly for small molecules on silicon and metals, r²SCAN+rVV10's energy from the gas was off by 0.38 eV on average (70% of their mean size), and too low in 16. Against seven measured activation energies of eliminations from silanes, halodisilanes and germanes in the gas, r²SCAN+rVV10 with zero-point terms was off by 0.18 eV on average (8%), and missed our mark on the changes between like reactions (0.28 eV off, or about 100% of their mean size). On those molecules ωB97M-V (7%) and CCSD(T) (5%) met our marks. The highest step of one atom's removal didn't predict the measured activation energies of eight whole etches of Si and SiO₂, and missed our mark. Three of those, all by halogens or their atoms, had a stage for which no path to a stable product was found, and the other five were off by 0.8 eV on average (about 80%). These checks, and any counts of repeated searches, are from calculations in our DFT code, another code. The quickest 26 of 28 steps that were searched afresh in both codes had the same sort of outcome, though in one a search found only a part of the path. Their r²SCAN+rVV10 barriers and other energies differed by a mean 0.018 eV (under 2%), and by at most 0.05 eV but for two reaction energies (0.13 and 0.28 eV), whose searches probably found different products. The other 2 weren't compared. RPBE has no dispersion term, so can put a state that dispersion binds, as it does a large adsorbed molecule, far too high. The methods' agreement is therefore also counted without it. A value “on a cluster” is a hybrid's on the slab, corrected to the named method on a cluster that is cut from it, and so isn't independent of that hybrid's."], "members": [{"member": "HF", "note": "Its own record lists a doubt. Its path passes a lower adduct in which the bond stays as a dative one (intermediate 2, 0.52 eV below the product in r²SCAN+rVV10), and like steps that are written as additions stop at that adduct.", "r²SCAN+rVV10": 2.1, "HSE06-D3(BJ)": 2.18, "rev-vdW-DF2": 2.09, "RPBE": 2.29, "ωB97M-V on a cluster": 2.13}, {"member": "H₂O", "note": "Its own record lists a doubt. The bond may stay as a dative one, so this is an addition across it.", "r²SCAN+rVV10": 1.81, "CCSD(T) on a cluster": 2.03, "HSE06-D3(BJ)": 1.88, "rev-vdW-DF2": 1.75, "RPBE": 2.2, "ωB97M-V on a cluster": 1.96}], "agreement": {"margin": 0.03, "all methods but RPBE and ωB97M-V on a cluster and CCSD(T) on a cluster": {"on_each_member's_sign": {"agree": 2, "disagree": 0}, "on_each_pair's_order": {"agree": 1, "disagree": 0}}, "all methods": {"on_each_member's_sign": {"agree": 2, "disagree": 0}, "on_each_pair's_order": {"agree": 1, "disagree": 0}}, "HSE06-D3(BJ) against r²SCAN+rVV10": {"on_each_member's_sign": {"agree": 2, "disagree": 0}, "on_each_pair's_order": {"agree": 1, "disagree": 0}, "mean_difference": 0.075, "mean_absolute_difference_as_percent_of_the_mean_size": 3.8, "mean_absolute_difference_in_changes_between_members_as_percent_of_their_mean_size": 3.4}, "rev-vdW-DF2 against r²SCAN+rVV10": {"on_each_member's_sign": {"agree": 2, "disagree": 0}, "on_each_pair's_order": {"agree": 1, "disagree": 0}, "mean_difference": -0.035, "mean_absolute_difference_as_percent_of_the_mean_size": 1.8, "mean_absolute_difference_in_changes_between_members_as_percent_of_their_mean_size": 17.2}, "RPBE against r²SCAN+rVV10": {"on_each_member's_sign": {"agree": 2, "disagree": 0}, "on_each_pair's_order": {"agree": 1, "disagree": 0}, "mean_difference": 0.29, "mean_absolute_difference_as_percent_of_the_mean_size": 14.8, "mean_absolute_difference_in_changes_between_members_as_percent_of_their_mean_size": 69.0}, "ωB97M-V on a cluster against r²SCAN+rVV10": {"on_each_member's_sign": {"agree": 2, "disagree": 0}, "on_each_pair's_order": {"agree": 1, "disagree": 0}, "mean_difference": 0.09, "mean_absolute_difference_as_percent_of_the_mean_size": 4.6, "mean_absolute_difference_in_changes_between_members_as_percent_of_their_mean_size": 41.4}}}, {"quantity": "the largest rise on the whole way from the reactants to the products, any desorption included, in eV", "methods_and_checks": ["Plane-wave PAW DFT on slabs in VASP 6.6.1, with no zero-point terms. A learned potential proposed the structures, r²SCAN+rVV10 converged them, and any other method is a single point on those. Where 17 saddles from the same search were set against experiments, mostly for small molecules on silicon and metals, r²SCAN+rVV10's energy from the gas was off by 0.38 eV on average (70% of their mean size), and too low in 16. Against seven measured activation energies of eliminations from silanes, halodisilanes and germanes in the gas, r²SCAN+rVV10 with zero-point terms was off by 0.18 eV on average (8%), and missed our mark on the changes between like reactions (0.28 eV off, or about 100% of their mean size). On those molecules ωB97M-V (7%) and CCSD(T) (5%) met our marks. The highest step of one atom's removal didn't predict the measured activation energies of eight whole etches of Si and SiO₂, and missed our mark. Three of those, all by halogens or their atoms, had a stage for which no path to a stable product was found, and the other five were off by 0.8 eV on average (about 80%). These checks, and any counts of repeated searches, are from calculations in our DFT code, another code. The quickest 26 of 28 steps that were searched afresh in both codes had the same sort of outcome, though in one a search found only a part of the path. Their r²SCAN+rVV10 barriers and other energies differed by a mean 0.018 eV (under 2%), and by at most 0.05 eV but for two reaction energies (0.13 and 0.28 eV), whose searches probably found different products. The other 2 weren't compared. RPBE has no dispersion term, so can put a state that dispersion binds, as it does a large adsorbed molecule, far too high. The methods' agreement is therefore also counted without it. A value “on a cluster” is a hybrid's on the slab, corrected to the named method on a cluster that is cut from it, and so isn't independent of that hybrid's."], "members": [{"member": "HF", "note": "Its own record lists a doubt. Its path passes a lower adduct in which the bond stays as a dative one (intermediate 2, 0.52 eV below the product in r²SCAN+rVV10), and like steps that are written as additions stop at that adduct.", "r²SCAN+rVV10": 2.1, "HSE06-D3(BJ)": 2.18, "rev-vdW-DF2": 2.09, "RPBE": 2.29, "ωB97M-V on a cluster": 2.13}, {"member": "H₂O", "note": "Its own record lists a doubt. The bond may stay as a dative one, so this is an addition across it.", "r²SCAN+rVV10": 1.81, "CCSD(T) on a cluster": 2.03, "HSE06-D3(BJ)": 1.88, "rev-vdW-DF2": 1.75, "RPBE": 2.2, "ωB97M-V on a cluster": 1.96}], "agreement": {"margin": 0.03, "all methods but RPBE and ωB97M-V on a cluster and CCSD(T) on a cluster": {"on_each_member's_sign": {"agree": 2, "disagree": 0}, "on_each_pair's_order": {"agree": 1, "disagree": 0}}, "all methods": {"on_each_member's_sign": {"agree": 2, "disagree": 0}, "on_each_pair's_order": {"agree": 1, "disagree": 0}}, "HSE06-D3(BJ) against r²SCAN+rVV10": {"on_each_member's_sign": {"agree": 2, "disagree": 0}, "on_each_pair's_order": {"agree": 1, "disagree": 0}, "mean_difference": 0.075, "mean_absolute_difference_as_percent_of_the_mean_size": 3.8, "mean_absolute_difference_in_changes_between_members_as_percent_of_their_mean_size": 3.4}, "rev-vdW-DF2 against r²SCAN+rVV10": {"on_each_member's_sign": {"agree": 2, "disagree": 0}, "on_each_pair's_order": {"agree": 1, "disagree": 0}, "mean_difference": -0.035, "mean_absolute_difference_as_percent_of_the_mean_size": 1.8, "mean_absolute_difference_in_changes_between_members_as_percent_of_their_mean_size": 17.2}, "RPBE against r²SCAN+rVV10": {"on_each_member's_sign": {"agree": 2, "disagree": 0}, "on_each_pair's_order": {"agree": 1, "disagree": 0}, "mean_difference": 0.29, "mean_absolute_difference_as_percent_of_the_mean_size": 14.8, "mean_absolute_difference_in_changes_between_members_as_percent_of_their_mean_size": 69.0}, "ωB97M-V on a cluster against r²SCAN+rVV10": {"on_each_member's_sign": {"agree": 2, "disagree": 0}, "on_each_pair's_order": {"agree": 1, "disagree": 0}, "mean_difference": 0.09, "mean_absolute_difference_as_percent_of_the_mean_size": 4.6, "mean_absolute_difference_in_changes_between_members_as_percent_of_their_mean_size": 41.4}}}, {"quantity": "the saddle's energy from the gas, in eV", "methods_and_checks": ["Plane-wave PAW DFT on slabs in VASP 6.6.1, with no zero-point terms. A learned potential proposed the structures, r²SCAN+rVV10 converged them, and any other method is a single point on those. Where 17 saddles from the same search were set against experiments, mostly for small molecules on silicon and metals, r²SCAN+rVV10's energy from the gas was off by 0.38 eV on average (70% of their mean size), and too low in 16. Against seven measured activation energies of eliminations from silanes, halodisilanes and germanes in the gas, r²SCAN+rVV10 with zero-point terms was off by 0.18 eV on average (8%), and missed our mark on the changes between like reactions (0.28 eV off, or about 100% of their mean size). On those molecules ωB97M-V (7%) and CCSD(T) (5%) met our marks. The highest step of one atom's removal didn't predict the measured activation energies of eight whole etches of Si and SiO₂, and missed our mark. Three of those, all by halogens or their atoms, had a stage for which no path to a stable product was found, and the other five were off by 0.8 eV on average (about 80%). These checks, and any counts of repeated searches, are from calculations in our DFT code, another code. The quickest 26 of 28 steps that were searched afresh in both codes had the same sort of outcome, though in one a search found only a part of the path. Their r²SCAN+rVV10 barriers and other energies differed by a mean 0.018 eV (under 2%), and by at most 0.05 eV but for two reaction energies (0.13 and 0.28 eV), whose searches probably found different products. The other 2 weren't compared. RPBE has no dispersion term, so can put a state that dispersion binds, as it does a large adsorbed molecule, far too high. The methods' agreement is therefore also counted without it. A value “on a cluster” is a hybrid's on the slab, corrected to the named method on a cluster that is cut from it, and so isn't independent of that hybrid's."], "members": [{"member": "HF", "note": "Its own record lists a doubt. Its path passes a lower adduct in which the bond stays as a dative one (intermediate 2, 0.52 eV below the product in r²SCAN+rVV10), and like steps that are written as additions stop at that adduct.", "r²SCAN+rVV10": 1.35, "HSE06-D3(BJ)": 1.5, "rev-vdW-DF2": 1.4, "RPBE": 1.89, "ωB97M-V on a cluster": 1.44}, {"member": "H₂O", "note": "Its own record lists a doubt. The bond may stay as a dative one, so this is an addition across it.", "r²SCAN+rVV10": 1.36, "CCSD(T) on a cluster": 1.64, "HSE06-D3(BJ)": 1.48, "rev-vdW-DF2": 1.36, "RPBE": 2.08, "ωB97M-V on a cluster": 1.56}], "agreement": {"margin": 0.03, "all methods but RPBE and ωB97M-V on a cluster and CCSD(T) on a cluster": {"on_each_member's_sign": {"agree": 2, "disagree": 0}, "on_each_pair's_order": {"agree": 0, "disagree": 0, "too_close_to_tell": 1}}, "all methods": {"on_each_member's_sign": {"agree": 2, "disagree": 0}, "on_each_pair's_order": {"agree": 0, "disagree": 1}}, "HSE06-D3(BJ) against r²SCAN+rVV10": {"on_each_member's_sign": {"agree": 2, "disagree": 0}, "on_each_pair's_order": {"agree": 0, "disagree": 0, "too_close_to_tell": 1}, "mean_difference": 0.135, "mean_absolute_difference_as_percent_of_the_mean_size": 10.0, "mean_absolute_difference_in_changes_between_members_as_percent_of_their_mean_size": null}, "rev-vdW-DF2 against r²SCAN+rVV10": {"on_each_member's_sign": {"agree": 2, "disagree": 0}, "on_each_pair's_order": {"agree": 0, "disagree": 0, "too_close_to_tell": 1}, "mean_difference": 0.025, "mean_absolute_difference_as_percent_of_the_mean_size": 1.8, "mean_absolute_difference_in_changes_between_members_as_percent_of_their_mean_size": null}, "RPBE against r²SCAN+rVV10": {"on_each_member's_sign": {"agree": 2, "disagree": 0}, "on_each_pair's_order": {"agree": 0, "disagree": 0, "too_close_to_tell": 1}, "mean_difference": 0.63, "mean_absolute_difference_as_percent_of_the_mean_size": 46.5, "mean_absolute_difference_in_changes_between_members_as_percent_of_their_mean_size": null}, "ωB97M-V on a cluster against r²SCAN+rVV10": {"on_each_member's_sign": {"agree": 2, "disagree": 0}, "on_each_pair's_order": {"agree": 0, "disagree": 0, "too_close_to_tell": 1}, "mean_difference": 0.145, "mean_absolute_difference_as_percent_of_the_mean_size": 10.7, "mean_absolute_difference_in_changes_between_members_as_percent_of_their_mean_size": null}}}, {"quantity": "the adsorption energy, in eV"}, {"quantity": "the reaction energy, in eV", "methods_and_checks": ["Plane-wave PAW DFT on slabs in VASP 6.6.1, with no zero-point terms. A learned potential proposed the structures, r²SCAN+rVV10 converged them, and any other method is a single point on those. Where 17 saddles from the same search were set against experiments, mostly for small molecules on silicon and metals, r²SCAN+rVV10's energy from the gas was off by 0.38 eV on average (70% of their mean size), and too low in 16. Against seven measured activation energies of eliminations from silanes, halodisilanes and germanes in the gas, r²SCAN+rVV10 with zero-point terms was off by 0.18 eV on average (8%), and missed our mark on the changes between like reactions (0.28 eV off, or about 100% of their mean size). On those molecules ωB97M-V (7%) and CCSD(T) (5%) met our marks. The highest step of one atom's removal didn't predict the measured activation energies of eight whole etches of Si and SiO₂, and missed our mark. Three of those, all by halogens or their atoms, had a stage for which no path to a stable product was found, and the other five were off by 0.8 eV on average (about 80%). These checks, and any counts of repeated searches, are from calculations in our DFT code, another code. The quickest 26 of 28 steps that were searched afresh in both codes had the same sort of outcome, though in one a search found only a part of the path. Their r²SCAN+rVV10 barriers and other energies differed by a mean 0.018 eV (under 2%), and by at most 0.05 eV but for two reaction energies (0.13 and 0.28 eV), whose searches probably found different products. The other 2 weren't compared. RPBE has no dispersion term, so can put a state that dispersion binds, as it does a large adsorbed molecule, far too high. The methods' agreement is therefore also counted without it. A value “on a cluster” is a hybrid's on the slab, corrected to the named method on a cluster that is cut from it, and so isn't independent of that hybrid's."], "members": [{"member": "HF", "note": "Its own record lists a doubt. Its path passes a lower adduct in which the bond stays as a dative one (intermediate 2, 0.52 eV below the product in r²SCAN+rVV10), and like steps that are written as additions stop at that adduct. It's to the lowest product found. The path's own is +1.31 eV in r²SCAN+rVV10. The lowest product also has Si85–N100 formed, which its energy includes.", "r²SCAN+rVV10": 1.2, "HSE06-D3(BJ)": 1.34, "rev-vdW-DF2": 1.24, "RPBE": 1.69}, {"member": "H₂O", "note": "Its own record lists a doubt. The bond may stay as a dative one, so this is an addition across it.", "r²SCAN+rVV10": 0.69, "CCSD(T) on a cluster": 0.82, "HSE06-D3(BJ)": 0.8, "rev-vdW-DF2": 0.71, "RPBE": 1.44, "ωB97M-V on a cluster": 0.79}], "agreement": {"margin": 0.03, "all methods but RPBE and CCSD(T) on a cluster and ωB97M-V on a cluster": {"on_each_member's_sign": {"agree": 2, "disagree": 0}, "on_each_pair's_order": {"agree": 1, "disagree": 0}}, "all methods": {"on_each_member's_sign": {"agree": 2, "disagree": 0}, "on_each_pair's_order": {"agree": 1, "disagree": 0}}, "HSE06-D3(BJ) against r²SCAN+rVV10": {"on_each_member's_sign": {"agree": 2, "disagree": 0}, "on_each_pair's_order": {"agree": 1, "disagree": 0}, "mean_difference": 0.125, "mean_absolute_difference_as_percent_of_the_mean_size": 13.2, "mean_absolute_difference_in_changes_between_members_as_percent_of_their_mean_size": 5.9}, "rev-vdW-DF2 against r²SCAN+rVV10": {"on_each_member's_sign": {"agree": 2, "disagree": 0}, "on_each_pair's_order": {"agree": 1, "disagree": 0}, "mean_difference": 0.03, "mean_absolute_difference_as_percent_of_the_mean_size": 3.2, "mean_absolute_difference_in_changes_between_members_as_percent_of_their_mean_size": 3.9}, "RPBE against r²SCAN+rVV10": {"on_each_member's_sign": {"agree": 2, "disagree": 0}, "on_each_pair's_order": {"agree": 1, "disagree": 0}, "mean_difference": 0.62, "mean_absolute_difference_as_percent_of_the_mean_size": 65.6, "mean_absolute_difference_in_changes_between_members_as_percent_of_their_mean_size": 51.0}}}]}